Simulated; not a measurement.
{"formula": "LaIr3Ga4", "space_group": "P4/mmm", "property": "Mössbauer parameters", "of": {"nucleus": "193Ir"}, "method": {"name": "r²SCAN", "program": "dft", "known_error": "These runs use's own PAW data, which differ from the ground state's."}, "notes": ["Spin–orbit coupling is left out, which can move the gradients at and beside Ir. In our tests it moved some heavy elements' by next to nothing, and Bi's in Bi₂Se₃ by over half."], "structure": {"cell": {"a": 4.2, "c": 8.315}, "sites": [["La", "1a", 0, 0, 0], ["Ir", "1b", 0, 0, 0.5], ["Ir", "2h", 0.5, 0.5, 0.1535], ["Ga", "4i", 0, 0.5, 0.3278]], "relaxed_in": "r²SCAN", "starting_structure": "a calculated one from the Alexandria database"}, "values": {"sites": {"Ir1": {"isomer_shift_mm_per_s": 1.03, "quadrupole_splitting_mm_per_s": 0.6, "Vzz_1e21_V_per_m2": 3.91, "asymmetry": 0, "Vzz_axis": "along c"}, "Ir2": {"isomer_shift_mm_per_s": 1.26, "quadrupole_splitting_mm_per_s": -1.29, "Vzz_1e21_V_per_m2": -8.37, "asymmetry": 0, "Vzz_axis": "along c (towards a neighbouring Ir)"}}, "mean_isomer_shift_mm_per_s": 1.18}, "ground_state": {"method": "r²SCAN", "program": "dft", "energy_above_hull_meV_per_atom": 97, "magnetic_order": "none"}, "notes_on_the_results": {"notes": ["The parameters are for atoms at rest. Velocities are for the γ ray of 73 keV. The splitting has the sign of eQVzz, for the ground level's tabulated quadrupole moment Q of +751 mb (Stone, IAEA, INDC(NDS)-0833, 2021). A site's number counts its element's sites in the structure's order.", "By Löwdin's projections in the DFT code, Ir1's d orbitals hold 8.19 electrons, and dxy + dx²−y² − (dxz + dyz)/2 − dz² is −0.02, with z along the axis of Vzz; Ir2's d orbitals hold 8.12 electrons, and dxy + dx²−y² − (dxz + dyz)/2 − dz² is +0.07, with z along the axis of Vzz. These counts move charge from anions to cations, so they compare only between sites with like neighbours, and to about 0.03 electron. A positive imbalance makes Vzz more positive, but uneven p orbitals, which aren't counted, often outweigh it.", "The isomer shift is against Ir metal, from the density at the nucleus by a straight line that is fitted to the measured shifts of 7 sites. So few sites make the known error itself unsure, and five of them are complex ions, which we calculated in salts of our own choice."]}, "run_times": {"this_property": ["r²SCAN single point with electric field gradients (8 atoms, 2,700 k-points): 84 s on 4 vCPUs (Intel Xeon).", "r²SCAN single point with electric field gradients on a coarser k-mesh as a check (8 atoms, 1,210 k-points): 40 s on 4 vCPUs (Intel Xeon).", "r²SCAN single point (8 atoms, 576 k-points): 31 s on 4 vCPUs (Intel Xeon).", "Together these used 10 vCPU-minutes."]}}